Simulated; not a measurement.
{"formula": "Sr3NbO6", "space_group": "P2_1/c", "property": "orbital make-up of the electronic states", "method": {"name": "r²SCAN, with Löwdin's projections of the states", "program": "our DFT code", "known_error": "In our tests on 61 crystals, our DFT code and VASP agreed within 0.05 eV on a centre and 1 point on a share nine times in ten, but another choice of orbitals often changes a share by 10 to 60% of itself, and typically moves a centre by 0.1 eV, or by 0.3 for an early metal's d and 0.7 for a metal's p."}, "notes": ["Our DFT code projects the states on free atoms' orbitals, made orthogonal by Löwdin's method, and our own script averages over energy, so counts and shares are approximate.", "A shell's centre is the mean energy of the middle 80% of its filled states, over all its element's atoms, and its marks are the means around their 10% and 90% points. Its count includes its share of the bonds, so a formally empty shell has one too.", "What a shell has below the lowest energy that is counted, as in the 2s bands of N, O and F, is left out, so its count can be short.", "Energies are from the Fermi level, and states are counted down to −12 eV. A shell may have gaps between its marks, so its centre is a mean and needn't be a level. Weight in a distant band can pull a mark far out, and the centre too.", "Densities of states are of both spins, and are converged to about 5%, except beside narrow peaks and in dips. Those at the Fermi level are averaged over about 0.1 eV, so beside a steep edge they take in its tail.", "The rest of the states lies in shells that aren't named, such as most elements' outer s, or in no orbital, as between the atoms. Most metals' empty p shells aren't projected on, so their neighbours' counts and shares take in part of that weight.", "The empty d shell of Sr is projected on for the shares, and not for the counts.", "The d shell of Sr is wide enough to take in part of the neighbours' states, so its weight at the Fermi level can be too high.", "The remaining notes are on the crystal's structure and ground state.", "Without a U, r²SCAN can turn an insulating oxide or halide with moments into a metal.", "r²SCAN can give a metal moments that are too large, or that the real one lacks, and can choose the wrong order."], "caution": "The crystal's structure or ground state is in some doubt; see the notes after the results.", "structure": {"cell": {"a": 5.885, "b": 6.162, "c": 10.211, "beta": 124.61}, "sites": [["Sr", "2a", 0, 0, 0], ["Sr", "4e", 0.2222, 0.0544, 0.7414], ["Nb", "2d", 0.5, 0, 0.5], ["O", "4e", 0.1797, 0.1767, 0.4521], ["O", "4e", 0.258, 0.7353, 0.4289], ["O", "4e", 0.3923, 0.054, 0.2791]], "relaxed_in": "r²SCAN", "starting_structure": "a calculated one from the Alexandria database"}, "values": {"filled_shells": {"Nb 4d": {"electrons_per_atom": 2.5, "centre_eV": -3.04, "lower_mark_eV": -3.5, "upper_mark_eV": -2.5}, "O 2p": {"electrons_per_atom": 5.1, "centre_eV": -1.5, "lower_mark_eV": -3.2, "upper_mark_eV": -0.3}}, "states_at_the_fermi_level_per_eV_per_atom": 0.31, "mean_states_per_eV_per_atom_in_ranges_from_the_fermi_level": {"−1.5 to 0 eV": 1.17, "−0.3 to 0 eV": 1.04, "0 to 0.3 eV": 0.32, "0 to 1.5 eV": 0.067}, "shares_at_the_fermi_level_percent": {"O 2p": 94, "Sr 4d": 3, "the rest": 2}, "states_at_the_fermi_level_per_eV_per_atom_of_its_element": {"Sr 4d": 0.032, "Nb 4d": 0.013, "O 2p": 0.48}}, "ground_state": {"method": "r²SCAN", "program": "our DFT code", "energy_above_hull_meV_per_atom": 93, "magnetic_order": "ferromagnetic", "kind_of_order_is_decided_in_this_method": false}, "notes_on_the_results": {"notes": ["Within 1.5 eV of the Fermi level the density of states, per eV and atom and averaged over about 0.1 eV, is highest (1.66) at −0.35 eV. It stays above half of that from −1.03 to −0.12 eV. Within 1.5 eV of the Fermi level it is lowest (0.000) at the upper end of that range.", "The remaining notes are on the crystal's structure and ground state.", "The magnetic order is undecided, since the lowest states are too close to rank with confidence."]}, "run_times": {"this_property": ["Our DFT code, r²SCAN single point with density of states, 2 runs (20 atoms, 180 k-points, 968-point k-mesh for the density of states, spin-polarised): 95 s to 2.0 min each on 16 vCPUs (AMD EPYC).", "Of these, the runs added for the analysis of the shells (methods run: r²SCAN) used 25 vCPU-minutes.", "Of these, the runs added for the analysis of the Fermi level (methods run: r²SCAN) used 31 vCPU-minutes.", "A calculation may also rest on runs that weren't added for it."]}}